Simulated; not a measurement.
{"material": "Pnma YF₃(010) on Fm-3m TiC(100)", "what": "A dielectric film's permittivity, and the inverse capacitance of its ideal interface, calculated in r²SCAN+rVV10", "check_against_measurements": "The interface capacitance from this method failed its check against measurements, so it is only an ideal, abrupt interface's and shouldn't be taken for a real device's. On six measured capacitors it did worse than guessing, being about 60 m²/F too low for two of amorphous Al₂O₃, for which sapphire stood in, and from 7 too low to 9 too high for the others. The permittivities were far better than guessing, but also missed the bars that were set beforehand: the static one through a few crystals with soft modes, and the electronic one narrowly.", "cell": {"method": "Both lattices are from r²SCAN+rVV10 in VASP, and the electrode is strained to fit the film. This is the pair's smallest fit, whose faces needn't be those that would grow. The learned potential PET-MAD, with D3's dispersion, relaxed 32 placings and chose the endings and how the two lie. r²SCAN+rVV10 in our DFT code then relaxed the stack to 0.01 eV/Å, within any symmetry that it nearly had, and with the electrode's last 3 Å held where that potential left it. The DFT runs have no spin. It wasn't searched for unstable modes, and nothing tests whether the two would react.", "film": {"bulk_lattice_lengths_A": [6.37, 6.835, 4.34], "atoms": 128, "thickness_between_outer_atoms_A": 26.5, "plane_at_the_interface_before_relaxing": "4 F"}, "electrode": {"bulk_lattice_lengths_A": [4.326, 4.326, 4.326], "atoms": 60, "thickness_between_outer_atoms_A": 8.8, "plane_at_the_interface_before_relaxing": "6 Ti and 6 C", "strain_in_the_plane": "+0.3% and −1.8%"}, "shortest_distance_across": "2.27 Å, from the electrode's Ti to the film's F"}, "definitions": "The permittivity is along the film's normal. For a film of thickness t, 1/C per area is t/(ε ε₀) plus this one interface's inverse capacitance, and a capacitor's other interface adds its own. t counts from where the film would begin if all its atoms had the density of its middle, and each Å by which that plane is moved into the film adds 11.29/ε m²/F. A negative value only means that the film acts thinner than t. The added oxide thickness is the same quantity in Å of SiO₂. The electrode's imperfect screening is included. A small part of that, the Fermi level's rise within its bands, was worked out from its levels outside the program. Here t counts from 1.56 Å above the electrode's highest atom. Our DFT code's own output counts t from the input's dielectric_boundary, midway between the two sides, and lacks that small part, so it prints another value.", "with_relaxed_ions": {"method": "r²SCAN+rVV10, on 6×2 k-points with 0.15 eV of Gaussian smearing. A charged sheet over the film draws in 3×10¹² electrons per cm², and the values come from a straight line through the potential's change in the film. The ions relax in its field, at 0 K, with the film free along its normal and in shear but clamped in its plane. Constant forces cancel those that the first relaxation left.", "program": "Our DFT code (PAW, 500 eV)", "known_error": "The permittivity was a median of 4% from measurements at room temperature, on 39 crystals, but four of the five measured above 30 came out 18 to 110% too high. The inverse capacitance failed its check, and in trials on about 40 stacks a thicker film, a tighter relaxation or an electrode's finer k-mesh moved it by up to 0.8 m²/F, but for one that then fell into another structure.", "errors_from_the_lines_bend_and_any_leak_alone": {"permittivity": 0.0009, "inverse_capacitance_m2_per_F": 0.002}, "static_permittivity": 8.95, "inverse_interface_capacitance_m2_per_F": 1.5, "added_oxide_thickness_A": 0.5}, "with_frozen_ions": {"method": "r²SCAN+rVV10, on 6×2 k-points with 0.15 eV of Gaussian smearing. A charged sheet over the film draws in 3×10¹² electrons per cm², and the values come from a straight line through the potential's change in the film. The ions are frozen.", "program": "Our DFT code (PAW, 500 eV)", "known_error": "The permittivity was 5% too high on average, against 36 measured crystals. This inverse capacitance wasn't compared with measurements. A k-mesh twice as fine moved it by up to 0.3 m²/F on ten electrodes. VASP repeated it within 0.5 on five of the six stacks that had a value in both codes.", "errors_from_the_lines_bend_and_any_leak_alone": {"permittivity": 0.0002, "inverse_capacitance_m2_per_F": 0.006}, "electronic_permittivity": 2.59, "inverse_interface_capacitance_m2_per_F": 4.3, "added_oxide_thickness_A": 1.5}, "bulk_crystal": {"method": "The dielectric response of the film's bulk crystal in r²SCAN+rVV10, along the film's normal, at 0 K and in a fixed cell", "program": "our DFT code", "known_error": "Against measurements, the electronic value was 5% too high on average (41 crystals). The static one was a median of 5% off (43), but up to 60% too high where a mode is soft, and over three times too high in rutile.", "pressure_at_this_lattice_GPa": 0.1, "static_permittivity": 8.93, "electronic_permittivity": 2.59}, "structure": {"about": "As relaxed above. The first 128 atoms are the film's.", "cell_in_the_plane_A": [[4.34, 0.0], [0.0, 12.739]], "symbols": "F F Y Y F F F F F F Y Y F F F F F F Y Y F F F F F F Y Y F F F F F F Y Y F F F F F F Y Y F F F F F F Y Y F F F F F F Y Y F F F F F F Y Y F F F F F F Y Y F F F F F F Y Y F F F F F F Y Y F F F F F F Y Y F F F F F F Y Y F F F F F F Y Y F F F F F F Y Y F F F F Ti C Ti C Ti C Ti C Ti C Ti C Ti C Ti C Ti C Ti C Ti C Ti C Ti C Ti C Ti C Ti C Ti C Ti C Ti C Ti C Ti C Ti C Ti C Ti C Ti C Ti C Ti C Ti C Ti C Ti C", "positions_A": "2.65 4.16 43.29; 3.62 0.98 43.29; 3.87 5.53 42.03; 2.40 2.35 42.03; 0.33 3.29 42.07; 1.60 0.10 42.07; 3.67 1.02 40.71; 2.61 4.20 40.71; 0.41 5.29 39.90; 1.53 2.11 39.90; 0.16 0.80 38.60; 1.77 3.98 38.60; 3.85 3.01 38.59; 2.42 6.19 38.59; 1.55 2.09 37.33; 0.39 5.27 37.33; 2.56 4.21 36.46; 3.72 1.02 36.46; 3.94 5.50 35.18; 2.33 2.31 35.18; 0.25 3.29 35.18; 1.68 0.10 35.18; 3.71 1.02 33.90; 2.56 4.20 33.90; 0.39 5.28 33.04; 1.54 2.09 33.04; 0.16 0.80 31.76; 1.77 3.98 31.76; 3.85 3.01 31.76; 2.42 6.19 31.76; 1.54 2.09 30.49; 0.39 5.28 30.49; 2.56 4.21 29.62; 3.71 1.02 29.62; 3.94 5.50 28.35; 2.32 2.31 28.34; 0.25 3.29 28.34; 1.68 0.10 28.34; 3.71 1.02 27.06; 2.56 4.20 27.07; 0.38 5.27 26.21; 1.54 2.09 26.20; 0.15 0.80 24.91; 1.77 3.98 24.93; 3.85 3.01 24.92; 2.41 6.19 24.93; 1.54 2.09 23.64; 0.37 5.27 23.66; 2.54 4.19 22.79; 3.72 1.03 22.75; 3.91 5.50 21.53; 2.30 2.31 21.48; 0.21 3.27 21.49; 1.67 0.11 21.53; 3.61 0.97 20.13; 2.48 4.18 20.25; 0.34 5.35 19.43; 1.41 2.08 19.34; 0.19 0.70 18.02; 1.53 4.02 18.12; 3.61 3.16 18.03; 2.51 6.01 18.24; 1.18 2.19 16.81; 0.51 5.71 16.85; 2.65 10.53 43.29; 3.62 7.35 43.29; 3.87 11.90 42.03; 2.40 8.72 42.03; 0.33 9.66 42.07; 1.60 6.47 42.07; 3.67 7.39 40.71; 2.61 10.57 40.71; 0.41 11.66 39.90; 1.53 8.48 39.90; 0.16 7.17 38.60; 1.77 10.35 38.60; 3.85 9.38 38.59; 2.42 12.56 38.59; 1.55 8.46 37.33; 0.39 11.64 37.33; 2.56 10.58 36.46; 3.72 7.39 36.46; 3.94 11.87 35.18; 2.33 8.68 35.18; 0.25 9.66 35.18; 1.68 6.47 35.18; 3.71 7.39 33.90; 2.56 10.57 33.90; 0.39 11.65 33.04; 1.54 8.46 33.04; 0.16 7.17 31.76; 1.78 10.35 31.76; 3.85 9.38 31.76; 2.42 12.57 31.76; 1.54 8.46 30.49; 0.39 11.65 30.48; 2.56 10.58 29.62; 3.71 7.39 29.62; 3.95 11.87 28.34; 2.33 8.69 28.34; 0.25 9.66 28.34; 1.68 6.47 28.34; 3.71 7.39 27.07; 2.56 10.58 27.07; 0.39 11.65 26.20; 1.54 8.47 26.21; 0.16 7.17 24.94; 1.78 10.36 24.92; 3.85 9.39 24.93; 2.42 12.57 24.91; 1.54 8.47 23.66; 0.39 11.65 23.64; 2.57 10.58 22.76; 3.71 7.40 22.82; 3.97 11.88 21.49; 2.32 8.69 21.52; 0.29 9.69 21.50; 1.69 6.47 21.54; 3.78 7.45 20.33; 2.66 10.57 20.17; 0.57 11.72 19.39; 1.68 8.40 19.35; -0.09 7.29 18.15; 2.00 10.31 18.02; 4.17 9.49 18.23; 2.48 12.61 17.82; 2.42 8.33 16.99; 0.44 11.39 16.93; 2.75 8.48 6.10; 0.58 8.48 6.00; 0.58 8.48 8.20; 2.75 8.48 8.18; 2.75 8.48 10.37; 0.57 8.48 10.37; 0.57 8.48 12.56; 2.73 8.48 12.58; 2.72 8.46 14.74; 0.53 8.47 14.81; 2.75 12.73 6.10; 0.58 12.73 6.00; 0.58 12.73 8.20; 2.75 12.73 8.18; 2.75 12.71 10.35; 0.58 12.72 10.35; 0.58 12.73 12.51; 2.75 12.72 12.52; 2.75 0.02 14.58; 0.58 0.03 14.68; 0.58 10.60 6.10; 2.75 10.60 6.00; 2.75 10.60 8.20; 0.58 10.60 8.18; 0.58 10.60 10.37; 2.74 10.60 10.37; 2.73 10.59 12.55; 0.56 10.60 12.57; 0.55 10.64 14.70; 2.71 10.62 14.82; 2.75 4.23 6.10; 0.58 4.23 6.00; 0.58 4.23 8.20; 2.75 4.23 8.18; 2.76 4.24 10.34; 0.59 4.24 10.34; 0.60 4.23 12.48; 2.77 4.23 12.49; 2.79 4.22 14.52; 0.62 4.21 14.63; 0.58 2.11 6.10; 2.75 2.11 6.00; 2.75 2.11 8.20; 0.58 2.11 8.18; 0.58 2.11 10.35; 2.76 2.11 10.34; 2.76 2.11 12.47; 0.60 2.11 12.49; 0.61 2.12 14.62; 2.81 2.12 14.66; 0.58 6.36 6.10; 2.75 6.36 6.00; 2.75 6.36 8.20; 0.58 6.36 8.18; 0.58 6.37 10.36; 2.75 6.37 10.35; 2.75 6.38 12.52; 0.58 6.37 12.53; 0.58 6.31 14.66; 2.75 6.32 14.71"}, "run_times": ["structure search with the learned potential PET-MAD and D3 (188 atoms): 299 s on 16 vCPUs (AMD EPYC).", "r²SCAN+rVV10 relaxation of the stack in our DFT code (188 atoms): 469 s on 32 vCPUs (AMD EPYC).", "r²SCAN+rVV10 gating of the stack with frozen ions in our DFT code (188 atoms): 568 s on 32 vCPUs (AMD EPYC).", "r²SCAN+rVV10 gating of the stack with relaxed ions in our DFT code (188 atoms): 2,098 s on 60 vCPUs (Intel Xeon).", "r²SCAN+rVV10 dielectric response of the bulk crystal in our DFT code (16 atoms): 50 s on 16 vCPUs (AMD EPYC)."]}